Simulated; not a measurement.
{"formula": "C5H4CaN2O5", "space_group": "P2_1/c", "property": "electric field gradients and quadrupole couplings", "method": {"name": "r²SCAN+rVV10", "program": "dft", "known_error": "In our tests on 74 crystals, 83 quadrupole couplings of various elements lay typically 10% from the measured ones, and within 25% four times in five, though small ones can be far off."}, "notes": ["The gradients are for atoms at rest. Vzz is the tensor's principal value of largest size. A coupling is the size of eQVzz/h, for the isotope's tabulated quadrupole moment Q (Stone, IAEA, INDC(NDS)-0833, 2021). A site's number counts its element's sites in the structure's order.", "Our tests had no ²H, and no ¹⁴N in a molecule. Where water or a CH₃, NH₃ or NH₄ group turns, a measured coupling is an average, and can be far smaller.", "The remaining notes are on the crystal's structure and ground state.", "The gap in r²SCAN+rVV10 is typically 20 to 30% too narrow, by our tests."], "caution": "Some of these results are doubtful; see the notes after them.", "structure": {"cell": {"a": 6.302, "b": 9.731, "c": 11.205, "beta": 109.73}, "sites": [["Ca", "4e", 0.0862, 0.054, 0.1728], ["C", "4e", 0.0967, 0.231, 0.9083], ["C", "4e", 0.1952, 0.1385, 0.4712], ["C", "4e", 0.2371, 0.5812, 0.9705], ["C", "4e", 0.323, 0.1, 0.5943], ["C", "4e", 0.4467, 0.1727, 0.7128], ["O", "4e", 0.0321, 0.2279, 0.7893], ["O", "4e", 0.0729, 0.1306, 0.975], ["O", "4e", 0.3113, 0.6028, 0.4244], ["O", "4e", 0.4182, 0.1979, 0.2151], ["O", "4e", 0.422, 0.6034, 0.6979], ["N", "4e", 0.147, 0.0238, 0.396], ["N", "4e", 0.3447, 0.5397, 0.0892], ["H", "4e", 0.2283, 0.6872, 0.9409], ["H", "4e", 0.381, 0.6011, 0.5163], ["H", "4e", 0.4282, 0.6217, 0.3878], ["H", "4e", 0.4291, 0.6038, 0.1649]], "relaxed_in": "r²SCAN+rVV10", "starting_structure": "a measured one from the Crystallography Open Database"}, "values": {"sites": {"Ca": {"Vzz_1e21_V_per_m2": -3.13, "asymmetry": 0.5, "isotope": "43Ca", "quadrupole_coupling_size_MHz": 3.09, "highest_NQR_line_MHz": 0.644}, "C1": {"Vzz_1e21_V_per_m2": 3.44, "asymmetry": 0.24}, "C2": {"Vzz_1e21_V_per_m2": -1.42, "asymmetry": 0.46}, "C3": {"Vzz_1e21_V_per_m2": -2.61, "asymmetry": 0.52}, "C4": {"Vzz_1e21_V_per_m2": -1.77, "asymmetry": 0.66}, "C5": {"Vzz_1e21_V_per_m2": 3.5, "asymmetry": 0.23}, "O1": {"Vzz_1e21_V_per_m2": -12.5, "asymmetry": 0.51, "isotope": "17O", "quadrupole_coupling_size_MHz": 7.72, "highest_NQR_line_MHz": 2.22}, "O2": {"Vzz_1e21_V_per_m2": -11.8, "asymmetry": 0.8, "isotope": "17O", "quadrupole_coupling_size_MHz": 7.31, "highest_NQR_line_MHz": 2.0}, "O3": {"Vzz_1e21_V_per_m2": -14.8, "asymmetry": 0.76, "isotope": "17O", "quadrupole_coupling_size_MHz": 9.17, "highest_NQR_line_MHz": 2.52}, "O4": {"Vzz_1e21_V_per_m2": -12.1, "asymmetry": 0.8, "isotope": "17O", "quadrupole_coupling_size_MHz": 7.51, "highest_NQR_line_MHz": 2.05}, "O5": {"Vzz_1e21_V_per_m2": -13.7, "asymmetry": 0.51, "isotope": "17O", "quadrupole_coupling_size_MHz": 8.48, "highest_NQR_line_MHz": 2.43}, "N1": {"Vzz_1e21_V_per_m2": -7.21, "asymmetry": 0.16, "Vzz_axis": "at 50° to its shortest bond (to C)", "isotope": "14N", "quadrupole_coupling_size_MHz": 3.56, "highest_NQR_line_MHz": 2.81}, "N2": {"Vzz_1e21_V_per_m2": 2.97, "asymmetry": 0.73, "Vzz_axis": "at 83° to the line to its nearest atom, an H", "isotope": "14N", "quadrupole_coupling_size_MHz": 1.47, "highest_NQR_line_MHz": 1.37}, "H1": {"Vzz_1e21_V_per_m2": 2.71, "asymmetry": 0.07, "isotope": "2H", "quadrupole_coupling_size_MHz": 0.187, "highest_NQR_line_MHz": 0.143}, "H2": {"Vzz_1e21_V_per_m2": 3.74, "asymmetry": 0.12, "isotope": "2H", "quadrupole_coupling_size_MHz": 0.259, "highest_NQR_line_MHz": 0.202}, "H3": {"Vzz_1e21_V_per_m2": 3.74, "asymmetry": 0.12, "isotope": "2H", "quadrupole_coupling_size_MHz": 0.258, "highest_NQR_line_MHz": 0.202}, "H4": {"Vzz_1e21_V_per_m2": 2.28, "asymmetry": 0.15, "isotope": "2H", "quadrupole_coupling_size_MHz": 0.157, "highest_NQR_line_MHz": 0.124}}}, "ground_state": {"method": "r²SCAN+rVV10", "program": "dft", "energy_above_hull_meV_per_atom": 121, "magnetic_order": "none"}, "notes_on_the_results": {"notes": ["By Löwdin's projections, N1's p orbital along the axis of Vzz holds 1.54 electrons, and the two across it 1.20 each on average; N2's p orbital along the axis of Vzz holds 1.19 electrons, and the two across it 1.39 each on average. These counts move charge from anions to cations, so they compare only between sites with like neighbours, and to about 0.03 electron. In our tests such counts followed large changes of a gradient, but not always those of about 10%.", "Where the asymmetry is near 1, Vzz's sign and axis say little."]}, "run_times": {"this_property": ["r²SCAN+rVV10 single point with electric field gradients (68 atoms, 60 k-points): 29 s on 16 vCPUs (AMD EPYC).", "r²SCAN+rVV10 single point (68 atoms, 60 k-points): 44 s on 16 vCPUs (AMD EPYC).", "Together these used 19 vCPU-minutes."]}}